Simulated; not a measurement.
{"formula": "Cs2O2", "space_group": "Immm", "property": "band gap", "method": {"name": "HSE06, without phonons or spin–orbit coupling, but for the values that name the coupling", "program": "dft", "known_error": "In our tests on 150 semiconductors to which it gave 1 to 4 eV, HSE06 missed the measured gap by 0.3 eV on average, and was up to about 1 eV too narrow in ionic ones."}, "notes": ["HSE06's band edges were sought on its k-mesh, at points where the ground state's bands lie at or near their edges, and where its own levels pointed to a narrower gap. So a place that symmetry doesn't fix is usually taken from those bands, and is only rough.", "Coordinates of k are in the reciprocal axes of the conventional cell."], "values": {"band_gap_eV": 3.22, "gap_type": "indirect", "valence_top_at": "Γ", "conduction_bottom_at": "near k = (0, 0.2, 0)", "least_direct_gap_eV": 3.28, "least_direct_gap_at": "near k = (0, 0.13, 0)", "band_gap_with_spin_orbit_eV": 3.22}, "structure": {"cell": {"a": 4.258, "b": 6.384, "c": 7.483}, "sites": [["Cs", "4i", 0, 0, 0.2517], ["O", "4g", 0, 0.383, 0]], "relaxed_in": "r²SCAN+rVV10", "starting_structure": "a measured one from the Crystallography Open Database"}, "ground_state": {"method": "r²SCAN+rVV10", "program": "dft", "energy_above_hull_meV_per_atom": 0, "band_gap_eV": 2.08, "magnetic_order": "none"}, "notes_on_the_results": {"notes": ["At their nearest, the two edges' k-points lie 0.20 Å⁻¹ apart.", "Spin–orbit coupling doesn't change the gap in r²SCAN on this structure, and so is taken not to change HSE06's."]}, "run_times": {"this_property": ["HSE06 single point with band energies (4 atoms, 108 k-points, bands at 4 k-points): 7 s on 16 vCPUs (AMD EPYC).", "r²SCAN single point, 2 runs (4 atoms): 4 s (96 k-points) and 6 s (360 k-points) on 4 vCPUs (AMD EPYC).", "r²SCAN single point with band energies, 3 runs (4 atoms, 96 k-points): from 4 s (bands at 15 k-points) to 7 s (bands at 126 k-points) on 4 vCPUs (AMD EPYC), summing to 15 s.", "r²SCAN+SOC single point with band energies (4 atoms, 96 k-points, with a search for the band edges over many further k-points): 6 s on 16 vCPUs (AMD EPYC).", "Together these used 5.1 vCPU-minutes.", "Of these, the runs added for a study of the band edges with spin–orbit coupling (methods run: r²SCAN, r²SCAN+SOC) used 3.3 vCPU-minutes.", "A calculation may also rest on runs that weren't added for it."]}}